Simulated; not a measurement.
{"property": "XPS core-level shifts at a defect", "host": "α-quartz SiO₂", "formula": "SiO2", "space_group": "P3_221", "defect": "F on a site of O next to Ge on a site of Si", "symbol": "F_O–Ge_Si(+1)", "charge": 1, "series": ["Core-level shifts of F in α-quartz SiO₂", "Core-level shifts of Ge in α-quartz SiO₂", "Core-level shifts of the host's atoms around a guest on a site of O next to Ge on a site of Si in α-quartz SiO₂"], "method": "Every value is calculated by DFT, and not measured, in the plane-wave PAW program VASP 6.6.1. The cell has 144 sites, on a lattice from r²SCAN in our DFT code, with one mean-value k-point, a cutoff of 410 eV, a finer grid for the density than usual and the PAW files F, Ge_d_GW, O and Si_GW. The start is the lowest state of this charge in an earlier search of many sites, shapes and spins, in r²SCAN and HSE06. Its relaxation is in the meta-GGA r²SCAN, as a closed shell. That state's bonds, charges and core levels are used to choose at most three atoms, within 5.5 Å of the defect. On that structure, r²SCAN, the screened hybrid HSE06 and the GGA PBEsol give each one's binding energy as the difference of two total energies (ΔSCF), without and with a whole core hole. Its electron leaves the cell, the valence electrons relax, and the atoms and the other core electrons are held. The hole has no spin, and there is no spin–orbit coupling. Such an energy holds a constant of the PAW file, so only its shift is given, from a reference in the same supercell. Our own code aligns each cell with the perfect one by its far atoms' core levels, and takes out the potential of a charged defect's images, as Kumagai and Oba's point charges (Phys. Rev. B 89, 195205) in the crystal's calculated static permittivity. Bader charges are from critic2, with the smooth valence density summed in the whole density's basins, so they can differ from all-electron ones. The warm-ups start from neutral atoms' density, which in a charged cell draws a harmless warning from VASP's mixer (BRMIX).", "definitions": "A positive shift is to a higher binding energy. It's that between two peaks of one sample, with one Fermi level, in the limit of few defects. A defect that moves the Fermi level also moves all the peaks together, which isn't counted. A charged defect's own potential is counted, with no screening by free carriers or by a nearby defect of the other sign. The initial-state part is from the Kohn–Sham core level in the ground state, and the screening part is the rest, which is negative where the electrons screen the hole better than at the reference. The final state is the one that an SCF with a closed shell reached, and there are no satellites, widths or intensities. Few atoms lie beside a dilute defect, so a shift doesn't show that its peak could be seen. A small v is a vacancy.", "lab_check": "This method missed its lab check, whose mark was a mean miss of 25%. On 36 shifts of a host's atom with one or two known bonds changed, r²SCAN's mean miss was 0.63 eV, or 56% of the measured shifts' mean size (59% in HSE06 and 52% in PBEsol). Of the 34 that were measured at 0.3 eV or more, it gave 33 the right sign and 1 almost no shift, but it gave the smaller shift of Si–H in silicon the wrong sign. All are lines of O, C, Si, Ge or As, so no metal's line was checked, and none was measured at a lone defect in a bulk crystal. They are of the same bond at a surface, at an interface or in a film, where its strain, screening and charge differ. Our shift was too large in 13 of the 14 where our defect was charged (mostly O–H), and too small in 15 of the 22 where it was neutral. On 6 shifts between two forms of a guest, mostly in heavily doped or implanted samples, r²SCAN's mean miss was 2.55 eV (89%), with every sign right. Most of that miss is from two shifts in SiO₂ between forms of opposite charge, which it made about 2.5 times too large.", "known_error": "In our tests in r²SCAN, a cell about twice as large moved 35 shifts at 16 charged defects by a mean 0.02 eV (1.5% of their mean size) and at most 0.08, and 12 shifts at 6 neutral ones by a mean 0.04 eV (6%) and at most 0.15, at a deep defect in silicon. A cutoff of 600 eV with harder PAW files for the light elements moved 20 shifts by a mean 0.01 eV (0.7%). Like atoms' core levels in the perfect cells differ by up to 0.04 eV, and mostly by under 0.01, so a shift of under 0.1 eV means little. Searching 61 defects again, with three times the random moves, found a lower state at 7 of their 183 stable charges (4%).", "lines": [{"line": "F 1s", "atom": "F1", "which": "the defect's own F", "neighbours_in_r²SCAN": "1 Si at 1.70 Å and 1 Ge at 1.95 Å", "Bader_charge_in_r²SCAN_e": -0.83, "against": "the line of F_O(+1) in the same crystal", "shift_eV": {"r²SCAN": -0.78, "HSE06": -0.75, "PBEsol": -0.78}, "agreement_between_methods": "The three methods agree on the sign. They span 0.03 eV, or 4% of their mean size.", "parts_in_r²SCAN_eV": {"initial_state": -0.54, "screening": -0.24}, "alignment_and_images_included_in_r²SCAN_eV": -0.02, "reference_sites_in_r²SCAN": [{"neighbours": "2 Si at 1.74 to 1.77 Å", "Bader_charge_e": -0.89}]}, {"line": "Ge 2p", "atom": "Ge2", "which": "the defect's own Ge", "neighbours_in_r²SCAN": "3 O at 1.69 to 1.70 Å and 1 F at 1.95 Å", "Bader_charge_in_r²SCAN_e": 2.56, "against": "the line of Ge_Si(0) in the same crystal", "shift_eV": {"r²SCAN": 2.09, "HSE06": 2.18, "PBEsol": 1.98}, "agreement_between_methods": "The three methods agree on the sign. They span 0.20 eV, or 10% of their mean size.", "parts_in_r²SCAN_eV": {"initial_state": 2.13, "screening": -0.04}, "alignment_and_images_included_in_r²SCAN_eV": 0.72, "reference_sites_in_r²SCAN": [{"neighbours": "4 O at 1.73 to 1.74 Å", "Bader_charge_e": 2.58}]}, {"line": "O 1s", "atom": "O6", "which": "the O whose bonds the defect changes most, or one of several such, which is on or near a site of its own, 1.7 Å from the nearest part of the defect", "neighbours_in_r²SCAN": "1 Si at 1.65 Å and 1 Ge at 1.70 Å", "Bader_charge_in_r²SCAN_e": -1.4, "against": "the line of O in the perfect crystal", "shift_eV": {"r²SCAN": 1.4, "HSE06": 1.46, "PBEsol": 1.38}, "agreement_between_methods": "The three methods agree on the sign. They span 0.08 eV, or 6% of their mean size.", "parts_in_r²SCAN_eV": {"initial_state": 1.91, "screening": -0.51}, "alignment_and_images_included_in_r²SCAN_eV": 0.69, "reference_sites_in_r²SCAN": [{"neighbours": "2 Si at 1.61 to 1.62 Å", "Bader_charge_e": -1.63}]}], "structure_in_r²SCAN": {"shape": "One F lies on a 2-fold site of O, with 1 Si at 1.70 Å and 1 Ge at 1.95 Å. One Ge lies on a 4-fold site of Si, with 3 O at 1.69 to 1.70 Å and 1 F at 1.95 Å. Those two atoms are 1.95 Å apart.", "largest_force_eV_per_Å": 0.02, "nearest_and_most_shifted_atoms": {"columns": "atom, x, y and z (Å from the defect's middle), Bader charge (e), and initial-state shift (eV; F 1s, Ge 2p, O 1s and Si 2p) from its own site in the perfect crystal, or for one of the defect's own atoms from its reference", "rows": ["F1 -0.606 0.323 -0.691 -0.83 -0.54", "Ge2 0.606 -0.323 0.691 +2.56 +2.13", "O3 2.017 -0.557 -0.211 -1.41 +1.81", "O4 -0.204 -1.766 1.073 -1.40 +1.84", "Si5 -2.142 0.045 -1.363 +3.26 +1.90", "O6 0.432 0.973 1.784 -1.40 +1.91", "O7 -2.515 1.464 -1.964 -1.62 +1.26", "O8 -3.001 -0.413 -0.105 -1.62 +1.35", "O9 -1.917 -1.079 -2.453 -1.62 +1.32", "Si10 1.462 2.123 2.367 +3.25 +0.95", "Si11 -1.119 -2.282 2.348 +3.25 +0.94", "Si12 2.995 0.093 -1.364 +3.26 +0.95", "O13 0.509 0.882 -3.699 -1.63 +0.72", "O14 2.925 -1.020 2.888 -1.63 +0.86", "O15 2.366 1.466 -1.912 -1.63 +0.88", "O16 -0.086 -2.836 -1.927 -1.63 +0.75"]}, "references": {"F_O(+1)": "One F lies on a 2-fold site of O, with 2 Si at 1.74 to 1.77 Å.", "Ge_Si(0)": "One Ge lies on a 4-fold site of Si, with 4 O at 1.73 to 1.74 Å."}, "primitive_cell_Å": ["4.9192 0.0000 0.0000", "-2.4596 4.2602 0.0000", "0.0000 0.0000 5.4160"], "supercell_matrix": [[-2, 1, 0], [-2, -3, 0], [2, 1, 2]], "nearest_image_Å": 13}, "run_times": ["r²SCAN relaxation in VASP, with core levels and a triplet's single point, 3 runs (144 atoms): 1,109 to 1,355 s each on 16 vCPUs (AMD EPYC).", "r²SCAN relaxation of the perfect cell in VASP, with core levels (144 atoms): 308 s on 16 vCPUs (AMD EPYC).", "r²SCAN single point in VASP, and its Bader charges in critic2, 4 runs (144 atoms): 343 to 524 s each on 16 vCPUs (AMD EPYC).", "r²SCAN single points without a core hole and with each, in VASP, from a semilocal warm-up, 4 runs (144 atoms): 367 to 821 s each on 16 vCPUs (AMD EPYC).", "HSE06 single point without a core hole, in VASP, from a semilocal warm-up, 4 runs (144 atoms): 564 to 869 s each on 16 vCPUs (AMD EPYC, Intel Xeon).", "HSE06 single point with a core hole, in VASP, from a semilocal warm-up, 6 runs (144 atoms): 628 to 984 s each on 16 vCPUs (AMD EPYC, Intel Xeon).", "PBEsol single points without a core hole and with each, in VASP, from a semilocal warm-up, 4 runs (144 atoms): 124 to 327 s each on 16 vCPUs (AMD EPYC).", "PBEsol single point without a core hole, in VASP, from a semilocal warm-up (144 atoms): 79 s on 16 vCPUs (Intel Xeon)."]}